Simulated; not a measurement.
{"formula": "Sc2Zr3Fe2", "space_group": "C2/m", "property": "altermagnetism and spin splitting", "method": {"name": "r²SCAN", "program": "dft", "known_error": "Its classing of a given order agreed with a second analysis for all 137 antiferromagnets in our tests, so it is as sure as the calculated order and structure."}, "notes": ["The remaining notes are on the crystal's structure and ground state.", "r²SCAN puts the magnetic metals Cr, Fe and Co too low in energy beside many of their compounds, so one that has been made can seem unstable, most of all where that element is among its competing phases.", "r²SCAN can give a metal moments that are too large, or that the real one lacks, and can choose the wrong order."], "structure": {"cell": {"a": 11.11, "b": 3.379, "c": 8.288, "beta": 116.64}, "sites": [["Sc", "4i", 0.3423, 0, 0.1876], ["Zr", "2a", 0, 0, 0], ["Zr", "4i", 0.1162, 0, 0.4363], ["Fe", "4i", 0.3253, 0, 0.7609]], "relaxed_in": "r²SCAN", "starting_structure": "a calculated one from the Alexandria database"}, "values": {"is_altermagnet": false, "largest_spin_moment_within_a_sphere_μB": 1.56}, "ground_state": {"method": "r²SCAN", "program": "dft", "energy_above_hull_meV_per_atom": 109, "magnetic_order": "antiferromagnetic"}, "notes_on_the_results": {"notes": ["In the calculated order, spins are parallel out to 3.38 Å, and opposed in all of the Fe–Fe pairs at 4.12 Å and in all at 4.23 Å. The real crystal's pattern can be another.", "It isn't an altermagnet, since an inversion takes one spin's atoms to the other's, which makes the two spins' bands the same at every k-point. None of the orders that were searched is one."]}}